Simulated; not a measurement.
{"formula": "LaAuGa3", "space_group": "I-4m2", "property": "relaxed structure and formation energy", "method": {"name": "r²SCAN", "program": "our DFT code", "known_error": "On alloys and other crystals with few anions or none in our tests, it missed measured formation enthalpies by 0.05 eV per atom and volumes by 1.5% on average. Its competing phases and elements may have used any of our builds. Put on one zero, their energies agreed within 0.13 meV per atom in nine of ten, but about one magnetic run in fifty ended in another state."}, "notes": ["A learned potential took the relaxation's first steps, and DFT finished it. No distortion of lower symmetry was looked for, except any that an order of spins or orbitals brings, so the crystal may be unstable against one.", "The values with spin–orbit coupling rest on a further run, with no atom moved. All the others leave it out. In our tests on six compounds, our DFT code and VASP differed by 0.01 eV per atom on average in the coupling's effect on the formation energy.", "The hull is built from a list of measured and predicted phases of these elements, in the same method. Most of those were relaxed by a learned potential and then loosely by DFT, which in a few left the potential's cell as it was.", "In our tests the cohesive energies of 22 transition metals missed by 0.4 eV per atom on average, and a compound carries its elements' errors in proportion.", "The states at the Fermi level are averaged over about 0.1 eV.", "A label such as Ga1 counts that element's sites, in the structure's order.", "The formation energy is relative to double hcp La, fcc Au and α-Ga."], "values": {"formation_energy_eV_per_atom": -0.702, "energy_above_hull_meV_per_atom": 27, "cohesive_energy_eV_per_atom": 3.88, "band_gap_eV": 0.0, "states_at_fermi_level_per_eV_per_atom": 0.27, "unenhanced_sommerfeld_coefficient_mJ_per_K2_per_mol_of_atoms": 0.63, "density_g_per_cm3": 8.92, "volume_Å3_per_atom": 20.3, "magnetic_order": "none", "formation_energy_with_spin_orbit_eV_per_atom": -0.712, "band_gap_with_spin_orbit_eV": 0.0, "states_at_fermi_level_with_spin_orbit_per_eV_per_atom": 0.26, "dimensions_of_bonding": 3, "is_polar": false, "nearest_neighbours_Å": {"Ga–Ga": 2.49, "Au–Ga": 2.61, "La–Ga": 3.31}, "neighbours": {"La": "12 Ga (8 at 3.31 and 4 at 3.46 Å) and 4 Au at 3.46 Å", "Au": "8 Ga (4 at 2.61 and 4 at 3.07 Å) and 4 La at 3.46 Å [distorted cuboctahedron]", "Ga1": "4 Ga at 2.61 Å, 4 Au at 3.07 Å and 4 La at 3.46 Å [distorted cuboctahedron]", "Ga2": "3 Ga (1 at 2.49 and 2 at 2.61 Å), 2 Au at 2.61 Å and 4 La at 3.31 Å"}, "lowest_mixture_of_other_formulas": [{"formula": "La2Au3Ga5", "space_group": "Ibam", "share_of_atoms": 0.5, "formation_energy_eV_per_atom": -0.757, "structure_is_from": "Alexandria"}, {"formula": "La2AuGa7", "space_group": "P4mm", "share_of_atoms": 0.5, "formation_energy_eV_per_atom": -0.654, "structure_is_from": "the Materials Project"}], "energy_above_that_mixture_meV_per_atom": 3}, "structure": {"cell": {"a": 4.342, "c": 10.769}, "sites": [["La", "2a", 0, 0, 0], ["Au", "2c", 0, 0.5, 0.25], ["Ga", "2d", 0, 0.5, 0.75], ["Ga", "4e", 0, 0, 0.3845]], "relaxed_in": "r²SCAN", "before_relaxation": {"source": "a guess, made by putting other elements into another crystal's structure, and relaxing or resizing it with learned potentials", "space_group": "I-4m2", "cell": {"a": 4.342, "c": 10.683}, "sites": [["La", "2a", 0, 0, 0], ["Au", "2c", 0, 0.5, 0.25], ["Ga", "2d", 0, 0.5, 0.75], ["Ga", "4e", 0, 0, 0.3837]]}}, "notes_on_the_results": {"notes": ["The crystal lies 27 meV per atom above another structure of this formula, one built by analogy with a form of PrAuGa₃, in space group I4mm. That structure has a formation energy of −0.729 eV per atom and 20.6 Å³ per atom, and is listed with 5 atoms in its primitive cell. On its own mesh of k-points, that structure's gap is zero in r²SCAN.", "The relaxed crystal is itself among the listed phases, one built by analogy with a form of LaCuGa₃.", "No lower state came from starting with parallel spins."]}, "run_times": {"relaxation_and_ground_state": ["The learned potential PET-MAD, first guess at the structure, which DFT may not use (5 atoms): 10 s on 4 vCPUs (Intel Xeon).", "Our DFT code, r²SCAN single point, 5 runs (5 atoms): from 9 s (400 k-points, light settings) to 16 s (864 k-points) on 4 vCPUs (Intel Xeon), summing to 64 s.", "Our DFT code, r²SCAN relaxation, 2 runs (5 atoms, 5 steps): 14 s (864 k-points) and 18 s (400 k-points) on 4 vCPUs.", "Our DFT code, r²SCAN single point with band energies (5 atoms, 512 k-points, bands at 184 k-points): 22 s on 4 vCPUs (Intel Xeon).", "Our DFT code, r²SCAN single point with density of states (5 atoms, 243 k-points, 1,944-point k-mesh for the density of states): 20 s on 4 vCPUs (Intel Xeon).", "Our DFT code, r²SCAN+SOC single point with density of states (5 atoms, 243 k-points, 1,944-point k-mesh for the density of states): 35 s on 16 vCPUs (Intel Xeon).", "Together these used 19 vCPU-minutes."]}}